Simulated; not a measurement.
{"formula": "Mn(CO3)(SO4)", "space_group": "P2_1/m", "property": "magnetic ground state among collinear orders", "method": {"name": "r²SCAN+U+rVV10 (U = 1.7 eV on Mn)", "program": "dft", "known_error": "On oxides and halides with a U in our tests, it told rightly whether a magnet has a net moment or is an antiferromagnet in 158 of 184, missed measured ordered moments by 0.3 μB on average, and gave an order to 10 of 11 that really have none. Its competing phases and elements may have used any of our builds. Put on one zero, their energies agreed within 0.13 meV per atom in nine of ten, but about one magnetic run in fifty ended in another state."}, "notes": ["The moments are spins alone, and a site's is that within a sphere whose radius is about 0.4 of its atom's shortest bond.", "A label such as O1 counts that element's sites, in the structure's order.", "In our tests on oxides, the gap in r²SCAN with a U missed measured ones by 0.5 eV on average, and was about as often too wide as too narrow."], "caution": "Some of these results are doubtful; see the notes after them.", "structure": {"cell": {"a": 4.977, "b": 6.097, "c": 7.828, "beta": 96.38}, "sites": [["Mn", "2e", 0.208, 0.25, 0.3081], ["C", "2e", 0.2884, 0.25, 0.0219], ["S", "2e", 0.7355, 0.25, 0.5846], ["O", "2e", 0.0473, 0.25, 0.0807], ["O", "2e", 0.335, 0.25, 0.8749], ["O", "2e", 0.4418, 0.25, 0.5285], ["O", "2e", 0.4726, 0.25, 0.1601], ["O", "2e", 0.8805, 0.25, 0.4322], ["O", "4f", 0.1902, 0.5611, 0.3022]], "relaxed_in": "r²SCAN+U+rVV10 (U = 1.7 eV on Mn)", "starting_structure": "a calculated one from the Alexandria database"}, "values": {"magnetic_order": "antiferromagnetic", "kind_of_order_is_decided_in_this_method": true, "net_moment_μB_per_formula_unit": 0.0, "site_moments_μB": {"Mn": [2.76, -2.76], "O1": [0.08, -0.08], "O2": [0.04, -0.04], "O4": [0.08, -0.08]}, "list_of_orders": [{"order": "the ground state's order (spins opposed in all of the Mn–Mn pairs at 4.90 Å, half at 4.98 Å, all at 5.88 Å and all at 6.64 Å)", "energy_meV_per_magnetic_atom": -3.5}, {"order": "spins opposed in all of the Mn–Mn pairs at 4.90 Å, half at 4.98 Å, none at 5.88 Å and none at 6.64 Å", "energy_meV_per_magnetic_atom": -3.3}, {"order": "spins opposed in half of the Mn–Mn pairs at 4.90 Å, 1/4 at 4.98 Å, half at 5.88 Å and half at 6.64 Å", "energy_meV_per_magnetic_atom": -2.6}, {"order": "spins opposed in half of the Mn–Mn pairs at 4.90 Å, 3/4 at 4.98 Å, half at 5.88 Å and half at 6.64 Å", "energy_meV_per_magnetic_atom": -2.1}, {"order": "parallel spins", "energy_meV_per_magnetic_atom": 0}]}, "ground_state": {"method": "r²SCAN+U+rVV10", "program": "dft", "energy_above_hull_meV_per_atom": 111}, "notes_on_the_results": {"notes": ["By their coarse meshes of k-points, the list's energies can be several meV off.", "Spins are opposed in all of the Mn–Mn pairs at 4.90 Å and in half at 4.98 Å. The spins form alternating (010) layers, 3.0 Å apart.", "This is the lowest state found from 16 collinear starts. The list's distances and energies, per Mn, are from rougher runs with fewer k-points, on the structure relaxed from parallel spins. With the two compared states relaxed and with the full k-points, this state lies 3.5 meV per Mn below parallel spins. In rougher runs, whose k-points may differ, another magnetic order lies only 1.4 meV per Mn above the one that is given, and has a gap in r²SCAN+U+rVV10 that is about 0.4 eV wider. The list leaves out further states, from −1.3 up."]}}